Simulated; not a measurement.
{"formula": "CsTl5Br6", "space_group": "C2/m", "property": "orbital make-up of the electronic states", "method": {"name": "r²SCAN+rVV10, with Löwdin's projections of the states", "program": "our DFT code", "known_error": "In our tests on 61 crystals, our DFT code and VASP agreed within 0.05 eV on a centre and 1 point on a share nine times in ten, but another choice of orbitals often changes a share by 10 to 60% of itself, and typically moves a centre by 0.1 eV, or by 0.3 for an early metal's d and 0.7 for a metal's p."}, "notes": ["Our DFT code projects the states on free atoms' orbitals, made orthogonal by Löwdin's method, and our own script averages over energy, so counts and shares are approximate.", "A shell's centre is the mean energy of the middle 80% of its filled states, over all its element's atoms, and its marks are the means around their 10% and 90% points. Its count includes its share of the bonds, so a formally empty shell has one too.", "Energies are from the valence-band top, and states are counted down to −17 eV. A shell may have gaps between its marks, so its centre is a mean and needn't be a level. Weight in a distant band can pull a mark far out, and the centre too.", "The shares of the highest filled and the lowest empty state are means over any states that are degenerate with them. Those within 0.3 eV can differ, since a flatter band nearby can outweigh that state.", "The rest of the states lies in shells that aren't named, such as most elements' outer s, or in no orbital, as between the atoms. Most metals' empty p shells aren't projected on, so their neighbours' counts and shares take in part of that weight.", "The empty d shell of Cs isn't projected on, so the other atoms' shares take in part of that weight.", "These states are calculated without spin–orbit coupling, which would split Br 4p, Cs 5p and Tl 6p.", "The remaining notes are on the crystal's structure and ground state.", "Without spin–orbit coupling, the gap in r²SCAN+rVV10 of a halide of Tl or Pb is typically about 10% too narrow.", "With spin–orbit coupling a gap in r²SCAN+rVV10 is usually too narrow, so it needn't be nearer the real one than the gap without."], "structure": {"cell": {"a": 8.245, "b": 14.091, "c": 8.209, "beta": 109.13}, "sites": [["Cs", "2a", 0, 0, 0], ["Tl", "2d", 0, 0.5, 0.5], ["Tl", "4g", 0, 0.3306, 0], ["Tl", "4h", 0, 0.1604, 0.5], ["Br", "4i", 0.2725, 0, 0.7551], ["Br", "8j", 0.2358, 0.3249, 0.7364]], "relaxed_in": "r²SCAN+rVV10", "starting_structure": "a calculated one from the Alexandria database"}, "values": {"filled_shells": {"Cs 5p": {"electrons_per_atom": 6.0, "centre_eV": -7.42, "lower_mark_eV": -7.4, "upper_mark_eV": -7.2}, "Tl 6s": {"electrons_per_atom": 1.9, "centre_eV": -3.74, "lower_mark_eV": -4.9, "upper_mark_eV": -0.5}, "Tl 6p": {"electrons_per_atom": 0.8, "centre_eV": null, "lower_mark_eV": null, "upper_mark_eV": -1.4}, "Br 4p": {"electrons_per_atom": 5.4, "centre_eV": -1.75, "lower_mark_eV": -3.4, "upper_mark_eV": -0.7}}, "shares_within_0.3_eV_of_the_valence_band_top_percent": {"Br 4p": 65, "Tl 6s": 32, "Tl 6p": 2, "the rest": 1}, "shares_within_0.3_eV_of_the_conduction_band_bottom_percent": {"Tl 6p": 81, "Br 4p": 3, "Tl 6s": 1, "the rest": 15}, "shares_of_the_highest_filled_state_percent": {"Br 4p": 64, "Tl 6s": 34, "the rest": 1}, "shares_of_the_lowest_empty_state_percent": {"Tl 6p": 85, "Br 4p": 1, "the rest": 14}}, "ground_state": {"method": "r²SCAN+rVV10", "program": "our DFT code", "energy_above_hull_meV_per_atom": 41, "magnetic_order": "none"}, "notes_on_the_results": {"notes": ["Part of Tl 6p lies far down, among the s bands, which pull its lower mark down to −14.1 eV, and can pull its centre too, which comes out at −3.86 eV, so neither is given as a value.", "The highest energy at which Cs 5p holds most of the states is −7.40 eV, and the next band begins 2.30 eV above that."]}, "run_times": {"this_property": ["Our DFT code, r²SCAN+rVV10 single point with density of states (12 atoms, 4×4×4 k-mesh, 448-point k-mesh for the density of states): 53 s on 16 vCPUs (Intel Xeon)."]}}